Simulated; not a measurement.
{"formula": "Mg3Ti9O20", "space_group": "P1", "property": "electronic permittivity and Born charges", "method": {"name": "HSE06 perturbation theory, with the ions held, on the structure from r²SCAN+U (U = 1.4 eV on Ti), in its magnetic order", "program": "dft", "known_error": "In our tests of HSE06 on 15 magnetic insulators, beside four in which it gave no value or didn't finish, the electronic permittivity was typically 6% from the measured one, and no crystal's mean error was much over 10%, except in two compounds of Eu, whose values were 20 and 51% too high."}, "notes": ["The indices and the reflectance, at normal incidence, hold well below the gap and above the vibrations, and the polarisability is by Clausius and Mossotti's relation. A single permittivity is a mean over directions, and the single index and the reflectance follow from the mean electronic permittivity. The principal indices are listed lowest first, and the birefringence is their spread.", "Tensors have x along a and y in the plane of a and b, and a Born tensor is that of the atom at its site's listed position, with a row for each direction of the field. An element's sites are numbered in the structure's order.", "The structure's stability wasn't tested in HSE06.", "The remaining notes are on the crystal's structure and ground state.", "r²SCAN+U can choose the wrong magnetic order, or give one to a crystal that really has none.", "A U can give moments to a compound with one d electron that really has none, as it does the metal SrVO₃, and VO₂, whose ions really pair.", "With a U, an order of the d orbitals can distort a crystal far more than it really does."], "caution": "Some of these results are doubtful; see the notes after them.", "structure": {"cell": {"a": 7.464, "b": 10.467, "c": 10.699, "alpha": 97.25, "beta": 105.42, "gamma": 109.82}, "sites": [["Mg", "1a", 0, 0, 0], ["Mg", "1a", 0.0007, 0.4993, 0.9992], ["Mg", "1a", 0.4435, 0.3324, 0.5002], ["Mg", "1a", 0.4464, 0.8339, 0.5004], ["Mg", "1a", 0.5001, 0.2495, 0.0013], ["Mg", "1a", 0.502, 0.7504, 0.0006], ["Ti", "1a", 0.0738, 0.2095, 0.8181], ["Ti", "1a", 0.0762, 0.7061, 0.8194], ["Ti", "1a", 0.1909, 0.0347, 0.3139], ["Ti", "1a", 0.1907, 0.5324, 0.314], ["Ti", "1a", 0.2556, 0.2972, 0.1835], ["Ti", "1a", 0.2569, 0.8005, 0.1849], ["Ti", "1a", 0.3756, 0.6269, 0.6867], ["Ti", "1a", 0.3783, 0.1263, 0.6864], ["Ti", "1a", 0.5697, 0.4558, 0.8144], ["Ti", "1a", 0.5749, 0.958, 0.8182], ["Ti", "1a", 0.6856, 0.7823, 0.3123], ["Ti", "1a", 0.6867, 0.285, 0.3163], ["Ti", "1a", 0.7551, 0.0503, 0.1828], ["Ti", "1a", 0.7576, 0.5464, 0.1807], ["Ti", "1a", 0.8704, 0.3765, 0.6842], ["Ti", "1a", 0.8737, 0.8768, 0.6881], ["Ti", "1a", 0.9443, 0.0793, 0.5003], ["Ti", "1a", 0.9494, 0.5853, 0.5002], ["O", "1a", 0.0068, 0.8526, 0.862], ["O", "1a", 0.008, 0.3519, 0.8653], ["O", "1a", 0.0335, 0.1341, 0.1865], ["O", "1a", 0.0362, 0.6366, 0.1852], ["O", "1a", 0.0966, 0.0381, 0.684], ["O", "1a", 0.1014, 0.5479, 0.6836], ["O", "1a", 0.1425, 0.9217, 0.1361], ["O", "1a", 0.1444, 0.4226, 0.1375], ["O", "1a", 0.2068, 0.6889, 0.9975], ["O", "1a", 0.2091, 0.1892, 0.0027], ["O", "1a", 0.2311, 0.1392, 0.4998], ["O", "1a", 0.2405, 0.6451, 0.5007], ["O", "1a", 0.2995, 0.409, 0.3633], ["O", "1a", 0.3056, 0.9108, 0.3617], ["O", "1a", 0.3488, 0.7932, 0.8132], ["O", "1a", 0.3496, 0.2922, 0.8162], ["O", "1a", 0.403, 0.1967, 0.3157], ["O", "1a", 0.4124, 0.6981, 0.314], ["O", "1a", 0.4364, 0.4777, 0.638], ["O", "1a", 0.4448, 0.9802, 0.6381], ["O", "1a", 0.5065, 0.6039, 0.8635], ["O", "1a", 0.507, 0.1038, 0.8638], ["O", "1a", 0.5343, 0.8821, 0.1861], ["O", "1a", 0.5365, 0.3869, 0.1892], ["O", "1a", 0.5868, 0.2887, 0.684], ["O", "1a", 0.5991, 0.7918, 0.6875], ["O", "1a", 0.6438, 0.1699, 0.1354], ["O", "1a", 0.6445, 0.6713, 0.1384], ["O", "1a", 0.7074, 0.9381, 0.999], ["O", "1a", 0.7088, 0.4402, 0.002], ["O", "1a", 0.7372, 0.4045, 0.5003], ["O", "1a", 0.7403, 0.892, 0.5004], ["O", "1a", 0.8048, 0.1548, 0.3649], ["O", "1a", 0.8063, 0.6622, 0.3662], ["O", "1a", 0.8465, 0.5417, 0.8122], ["O", "1a", 0.8496, 0.0398, 0.8135], ["O", "1a", 0.9116, 0.9459, 0.3164], ["O", "1a", 0.9189, 0.4567, 0.3168], ["O", "1a", 0.9384, 0.7285, 0.6341], ["O", "1a", 0.9427, 0.2235, 0.636]], "relaxed_in": "r²SCAN+U (U = 1.4 eV on Ti)", "starting_structure": "a calculated one from the Materials Project"}, "values": {"electronic_permittivity": 4.98, "refractive_index": 2.23, "principal_refractive_indices": [2.14, 2.223, 2.326], "birefringence": 0.186, "reflectance_below_the_gap": 0.145, "electronic_polarisability_Å3_per_formula_unit": 50.1, "electronic_permittivity_tensor": [[5.18, 0.23, 0.01], [0.23, 5.17, 0], [0.01, 0, 4.58]], "born_charges_e": [{"site": "Mg1", "mean": 2.32, "tensor": [[2.09, -0.35, 0.04], [-0.27, 2.09, 0.08], [-0.01, 0.01, 2.77]]}, {"site": "Mg2", "mean": 2.31, "tensor": [[2.07, -0.28, -0.1], [-0.33, 2.24, 0.03], [-0.12, -0.07, 2.64]]}, {"site": "Mg3", "mean": 2.26, "tensor": [[2.25, -0.23, 0.01], [-0.15, 2.18, 0], [0.01, 0.01, 2.35]]}, {"site": "Mg4", "mean": 2.21, "tensor": [[2.14, 0.09, -0.02], [-0.21, 2.28, 0], [0, -0.01, 2.2]]}, {"site": "Mg5", "mean": 2.31, "tensor": [[2.15, -0.39, -0.02], [-0.33, 2.13, -0.14], [0.08, 0.02, 2.66]]}, {"site": "Mg6", "mean": 2.32, "tensor": [[2.0, -0.22, 0.08], [-0.29, 2.21, 0.04], [0.06, 0.04, 2.75]]}, {"site": "Ti1", "mean": 4.84, "tensor": [[4.67, 0.36, -0.17], [0.49, 4.47, 0.06], [0.58, -0.49, 5.37]]}, {"site": "Ti2", "mean": 5.39, "tensor": [[5.56, 0.35, 0.04], [0.43, 5.6, -0.08], [0.95, -1.09, 5.02]]}, {"site": "Ti3", "mean": 5.02, "tensor": [[5.42, 0.04, -0.5], [0.15, 5.59, 0.06], [-1.12, 0.27, 4.05]]}, {"site": "Ti4", "mean": 5.15, "tensor": [[5.91, 0.14, -0.8], [-0.02, 5.41, 0.2], [-0.63, 0.72, 4.11]]}, {"site": "Ti5", "mean": 5.33, "tensor": [[5.72, -0.03, -0.49], [0.04, 5.4, 0.02], [-0.86, 0.61, 4.88]]}, {"site": "Ti6", "mean": 5.28, "tensor": [[5.26, 0.47, -0.06], [-0.02, 5.79, 0.48], [-0.26, 0.8, 4.78]]}, {"site": "Ti7", "mean": 5.15, "tensor": [[5.9, 0.17, 0.73], [-0.02, 5.46, -0.19], [0.61, -0.69, 4.1]]}, {"site": "Ti8", "mean": 5.01, "tensor": [[5.36, 0.08, 0.47], [0.09, 5.63, -0.18], [1.1, -0.31, 4.04]]}, {"site": "Ti9", "mean": 5.36, "tensor": [[5.87, -0.01, 0.41], [0.05, 5.48, -0.04], [0.75, -0.5, 4.73]]}, {"site": "Ti10", "mean": 5.28, "tensor": [[5.23, 0.45, 0.12], [0.02, 5.69, -0.47], [0.38, -0.91, 4.91]]}, {"site": "Ti11", "mean": 5.54, "tensor": [[5.98, 0.16, 0.08], [0.06, 6.25, 0.65], [0.11, 0.49, 4.41]]}, {"site": "Ti12", "mean": 3.12, "tensor": [[3.07, -0.85, 0.26], [-0.92, 3.55, -0.05], [0.28, -0.15, 2.75]]}, {"site": "Ti13", "mean": 4.85, "tensor": [[4.8, 0.3, 0.04], [0.51, 4.35, -0.18], [-0.66, 0.48, 5.39]]}, {"site": "Ti14", "mean": 5.42, "tensor": [[5.53, 0.43, 0.06], [0.49, 5.71, 0.16], [-0.89, 1.11, 5.03]]}, {"site": "Ti15", "mean": 3.12, "tensor": [[3.09, -0.82, -0.27], [-0.88, 3.55, 0.03], [-0.29, 0.13, 2.72]]}, {"site": "Ti16", "mean": 5.56, "tensor": [[6.04, 0.14, -0.05], [0.08, 6.24, -0.62], [-0.11, -0.49, 4.42]]}, {"site": "Ti17", "mean": 3.22, "tensor": [[2.83, -0.48, 0.06], [-0.5, 2.55, 0.04], [0.01, 0.01, 4.29]]}, {"site": "Ti18", "mean": 3.42, "tensor": [[2.64, -0.5, 0.02], [-0.12, 3.33, 0.03], [-0.01, 0, 4.29]]}, {"site": "O1", "mean": -2.38, "tensor": [[-2.15, 1.36, -0.18], [1.36, -2.62, 0.23], [-0.36, 0.46, -2.38]]}, {"site": "O2", "mean": -1.76, "tensor": [[-1.63, 0.93, 0.44], [0.91, -1.87, -0.37], [0.59, -0.65, -1.77]]}, {"site": "O3", "mean": -2.69, "tensor": [[-3.58, -1.08, -0.31], [-0.97, -2.84, 0.37], [0.29, 0.43, -1.66]]}, {"site": "O4", "mean": -2.91, "tensor": [[-3.5, -1.51, -0.27], [-1.47, -3.61, 0.32], [-0.15, 0.05, -1.63]]}, {"site": "O5", "mean": -2.73, "tensor": [[-3.34, -1.09, 0.09], [-1.32, -3.16, -0.09], [-0.24, -0.24, -1.69]]}, {"site": "O6", "mean": -2.37, "tensor": [[-3.1, 0.04, -0.05], [-0.62, -2.4, -0.1], [0.18, 0.13, -1.61]]}, {"site": "O7", "mean": -2.22, "tensor": [[-1.92, 1.1, -0.03], [1.44, -2.54, -0.38], [0.14, -0.13, -2.19]]}, {"site": "O8", "mean": -2.25, "tensor": [[-2.14, 1.36, 0.46], [1.26, -2.42, -0.14], [0.25, -0.25, -2.19]]}, {"site": "O9", "mean": -2.74, "tensor": [[-1.73, -0.15, -0.11], [-0.07, -1.81, -0.05], [-0.17, 0.13, -4.67]]}, {"site": "O10", "mean": -2.78, "tensor": [[-1.84, 0.01, 0.17], [-0.08, -1.7, 0.09], [0.03, 0, -4.78]]}, {"site": "O11", "mean": -2.42, "tensor": [[-2.63, -0.17, 0.03], [-0.71, -1.44, 0.04], [0.03, -0.01, -3.19]]}, {"site": "O12", "mean": -2.45, "tensor": [[-2.34, -0.47, 0.04], [-0.05, -1.73, 0.03], [-0.01, 0.01, -3.26]]}, {"site": "O13", "mean": -2.21, "tensor": [[-2.21, 1.47, 0.17], [1.2, -2.37, -0.16], [0.22, -0.25, -2.04]]}, {"site": "O14", "mean": -2.19, "tensor": [[-1.85, 1.01, 0.16], [1.43, -2.64, -0.19], [0.22, -0.23, -2.07]]}, {"site": "O15", "mean": -2.86, "tensor": [[-3.46, -1.45, 0.25], [-1.35, -3.5, -0.4], [0.12, -0.15, -1.64]]}, {"site": "O16", "mean": -2.7, "tensor": [[-3.52, -1.14, 0.31], [-0.99, -2.92, -0.3], [-0.26, -0.34, -1.65]]}, {"site": "O17", "mean": -2.33, "tensor": [[-2.52, -0.86, -0.25], [-0.15, -3.18, 0.41], [0.07, 0.43, -1.3]]}, {"site": "O18", "mean": -2.98, "tensor": [[-4.03, -1.69, -0.19], [-1.34, -3.46, 0.29], [-0.5, -0.02, -1.46]]}, {"site": "O19", "mean": -2.21, "tensor": [[-2.23, 1.5, -0.18], [1.2, -2.37, 0.2], [-0.24, 0.27, -2.04]]}, {"site": "O20", "mean": -2.18, "tensor": [[-1.87, 1.02, -0.14], [1.42, -2.63, 0.17], [-0.19, 0.21, -2.06]]}, {"site": "O21", "mean": -2.27, "tensor": [[-2.15, 1.36, -0.43], [1.26, -2.43, 0.06], [-0.17, 0.16, -2.21]]}, {"site": "O22", "mean": -2.21, "tensor": [[-1.94, 1.11, -0.02], [1.43, -2.51, 0.45], [-0.21, 0.21, -2.16]]}, {"site": "O23", "mean": -2.75, "tensor": [[-3.41, -0.83, -0.42], [-1.06, -3.03, 0.33], [-0.46, 0.02, -1.8]]}, {"site": "O24", "mean": -2.83, "tensor": [[-3.58, -1.26, -0.32], [-1.17, -3.28, 0.48], [-0.14, 0.08, -1.63]]}, {"site": "O25", "mean": -2.43, "tensor": [[-2.73, -0.9, 0.26], [-0.3, -3.28, -0.39], [-0.1, -0.38, -1.28]]}, {"site": "O26", "mean": -3.01, "tensor": [[-4.09, -1.76, 0.2], [-1.39, -3.48, -0.3], [0.51, -0.02, -1.47]]}, {"site": "O27", "mean": -1.76, "tensor": [[-1.7, 1.03, -0.3], [0.87, -1.81, 0.49], [-0.56, 0.64, -1.78]]}, {"site": "O28", "mean": -2.39, "tensor": [[-2.12, 1.32, 0.1], [1.37, -2.65, -0.29], [0.35, -0.46, -2.4]]}, {"site": "O29", "mean": -2.79, "tensor": [[-1.77, -0.1, 0.04], [-0.05, -1.81, 0.09], [0.06, 0.05, -4.8]]}, {"site": "O30", "mean": -2.74, "tensor": [[-1.82, -0.06, -0.1], [-0.1, -1.72, -0.12], [0.09, -0.18, -4.67]]}, {"site": "O31", "mean": -2.56, "tensor": [[-1.68, 0.06, -0.08], [-0.27, -2.68, -0.06], [0, 0, -3.3]]}, {"site": "O32", "mean": -2.32, "tensor": [[-1.8, -0.5, -0.01], [-0.32, -2.25, -0.01], [-0.01, 0.01, -2.92]]}, {"site": "O33", "mean": -2.34, "tensor": [[-1.78, 1.04, -0.5], [0.9, -1.92, 0.65], [-0.66, 0.79, -3.34]]}, {"site": "O34", "mean": -2.44, "tensor": [[-2.07, 1.33, -0.25], [1.38, -2.51, 0.16], [-0.41, 0.41, -2.75]]}, {"site": "O35", "mean": -2.87, "tensor": [[-3.73, -1.27, 0.34], [-1.22, -3.24, -0.46], [0.06, -0.1, -1.63]]}, {"site": "O36", "mean": -2.75, "tensor": [[-3.36, -0.81, 0.46], [-1.09, -3.09, -0.33], [0.53, 0.02, -1.8]]}, {"site": "O37", "mean": -2.76, "tensor": [[-3.34, -1.11, -0.08], [-1.38, -3.23, 0.1], [0.23, 0.24, -1.7]]}, {"site": "O38", "mean": -2.46, "tensor": [[-3.23, -0.13, 0.03], [-0.67, -2.51, 0.09], [-0.16, -0.11, -1.63]]}, {"site": "O39", "mean": -2.44, "tensor": [[-2.07, 1.35, 0.21], [1.36, -2.51, -0.2], [0.39, -0.39, -2.74]]}, {"site": "O40", "mean": -2.33, "tensor": [[-1.64, 0.89, 0.51], [0.99, -2.02, -0.64], [0.68, -0.8, -3.32]]}]}, "ground_state": {"method": "r²SCAN+U", "program": "dft", "energy_above_hull_meV_per_atom": 0, "magnetic_order": "ferrimagnetic", "kind_of_order_is_decided_in_this_method": false}, "notes_on_the_results": {"notes": ["Where the gap without exact exchange is narrow or closed, as it is here, HSE06's electronic permittivity can be far off.", "The remaining notes are on the crystal's structure and ground state.", "The crystal's relaxation began in space group Cm with 32 atoms in the primitive cell, and didn't keep that symmetry.", "Against the structure on which the magnetic orders were first compared, the lowest one's relaxation shifts atoms by up to 0.10 Å."]}, "run_times": {"this_property": ["HSE06 single point (64 atoms, 12 k-points, spin-polarised): 1.7 h on 16 vCPUs (AMD EPYC).", "HSE06 DFPT permittivity and Born charges with their ground state (64 atoms, 12 k-points, further k-points of its own for the field's response, spin-polarised): 39 min on 32 vCPUs (AMD EPYC).", "Together these used 48 vCPU-hours."]}}